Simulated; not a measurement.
{"formula": "Rh5Ir4Zn", "space_group": "P4/mmm", "property": "plasma frequency and Fermi velocity", "method": {"name": "r²SCAN", "program": "The DFT code and BoltzTraP2 26.3.1", "known_error": "In our tests on 28 metals, its plasma frequencies missed the measured ones by 13% in the median and were mostly too high, most of all in the magnets Fe and FeSn, at 1.7 and 2.6 times the measured."}, "notes": ["BoltzTraP2 interpolated the bands from 2500 irreducible k-points. The sums over the Fermi surface are at 300 K, without spin–orbit coupling. The plasma frequency is Drude's, unscreened. All electrons are taken to have one mean free path λ, which isn't calculated. Correlations that make electrons heavier are left out."], "structure": {"cell": {"a": 2.707, "c": 18.915}, "sites": [["Rh", "1a", 0, 0, 0], ["Rh", "2g", 0, 0, 0.2022], ["Rh", "2g", 0, 0, 0.4016], ["Ir", "2h", 0.5, 0.5, 0.1008], ["Ir", "2h", 0.5, 0.5, 0.3035], ["Zn", "1d", 0.5, 0.5, 0.5]], "relaxed_in": "r²SCAN", "starting_structure": "a calculated one from the Alexandria database"}, "values": {"plasma_frequency_eV": 6.83, "rms_fermi_velocity_1e5_m_per_s": 4.89, "resistivity_times_mean_free_path_1e-16_ohm_m2": 5.64, "lowest_plasma_frequency_eV": 4.9, "highest_plasma_frequency_eV": 7.62, "resistivity_times_mean_free_path_along_best_axis_1e-16_ohm_m2": 4.61, "resistivity_times_mean_free_path_along_worst_axis_1e-16_ohm_m2": 10.2}, "ground_state": {"method": "r²SCAN", "program": "dft", "energy_above_hull_meV_per_atom": 31, "magnetic_order": "none"}, "notes_on_the_results": {"notes": ["The plasma frequency is 7.62 eV in the ab plane and 4.90 along c, with a root mean square of 6.83. On their own k-mesh, these sums have 1.03 states per eV and atom at the Fermi level.", "The resistivity times λ is 4.61 × 10⁻¹⁶ Ω m² in the ab plane and 10.2 along c, with a harmonic mean of 5.64."]}, "run_times": {"this_property": ["r²SCAN single point with band energies (10 atoms, 400 k-points, bands at 77 k-points): 31 s on 4 vCPUs (Intel Xeon).", "r²SCAN single point with band energies, 11 runs (10 atoms, 400 k-points): from 13 s (bands at 320 k-points) to 83 s (bands at 833 k-points) on 16 vCPUs, summing to 5.3 min.", "BoltzTraP2, band interpolation and Boltzmann transport, 5 runs (10 atoms, 22 bands): from 8 s (77 irreducible k-points) to 56 s (2,500 irreducible k-points) on 4 vCPUs (AMD EPYC), summing to 1.8 min.", "Together these used 94 vCPU-minutes."]}}